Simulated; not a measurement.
{"material": "amorphous SiO₂/largely crystalline HfO₂ with an oxide layer of 50% Rb and 50% Tb", "family": "dipole layers between amorphous silica and largely crystalline hafnia", "design": {"dopant": "Rb", "codopant": "Tb", "share": 50}, "added_cations_1e14_per_cm2": {"Rb": 3.63, "Tb": 3.63}, "method": "Learned potentials made this structure. NEP89 quenched the two films, and PET-MAD relaxed them, and then, with every mass set to 25 u, melted the middle of the stack at 5000 K, held it at 3200 K for 4.5 ps, cooled it to 1400 K in 9 ps and then to 100 K, and relaxed it. r²SCAN in our DFT code at 500 eV (PAW, Γ point, dipole correction) then relaxed it for up to 12 steps, towards 0.12 eV/Å. Atoms tagged 0 stayed where the potentials put them, and those tagged 2 moved as one body. The undoped stacks' and crystalline oxides' values were calculated beforehand in our DFT code, with the same PAW files. A threshold shift is the vacuum step of a blank, which is the same stack with a layer of HfO₂, less this stack's. The learned potential is poor for open 4f shells, so it melted Y in place of Tb, and only the DFT relaxation tells the two apart. There Tb is trivalent, with its 4f electrons held in the core, so their levels are left out of the gap.", "check_against_measurements": "This method missed its check: for six elements, differences between mean shifts were 0.32 V off, where 0.25 was allowed and predicting no change gives 0.44. That supports a large change's direction, and not its size. The other quantities are unchecked. No measured shift was compared for Rb. No measured shift was compared for Tb.", "limits": "There is no silicon channel, gate metal or fixed charge, and the layer was put at the interface by hand. The potentials have no explicit long-range electrostatics. PET-MAD's energies favour large dipoles more than r²SCAN's do, so it probably exaggerates differences between layers. The slab's free faces can set its gap. The melt's height is fixed by an assumed volume for each oxide, which the added thickness mostly repeats.", "note": "This is one small glass. Its step scatters from glass to glass by 0.6 to 1.2 V, depending on the layer, so only the mean of many is a prediction. A state's shares are as our DFT code divides it among the atoms, and another division would give other shares.", "caution": "Some of these results are doubtful; see the notes after them.", "zero_of_the_shifts": "The blank only adds HfO₂ to HfO₂, which should shift nothing, yet its vacuum step lies 0.26 ± 0.05 V from that of the stack with no layer, for an unknown cause. So the zero of these shifts is unsure by about that much, and those from the blank were mostly more negative than the measured ones.", "threshold_shift_of_all_cells_V": {"mean": -1.155, "standard_error": 0.095, "cells": 125, "mean_from_the_stack_with_no_layer": -0.887}, "r2SCAN": {"vacuum_step_hafnia_less_silica_eV": 0.174, "slab_gap_eV": 4.058, "highest_filled_state_shares": {"O": 0.95, "Si": 0.0, "Hf": 0.05, "Tb": 0.0, "Rb": 0.0}, "lowest_empty_state_shares": {"O": 0.61, "Si": 0.37, "Hf": 0.0, "Tb": 0.0, "Rb": 0.02}, "threshold_shift_V": -1.793, "largest_force_left_eV_per_angstrom": 0.107, "dopants": {"Rb": {"effective_coordination_number": 5.29, "oxygen_bond_angstrom": 2.886, "share_of_its_oxygens_on_Si": 0.82, "share_of_its_oxygens_on_Hf": 0.27}, "Tb": {"effective_coordination_number": 5.34, "oxygen_bond_angstrom": 2.276, "share_of_its_oxygens_on_Si": 0.58, "share_of_its_oxygens_on_Hf": 0.53}}, "Si_O_Si_bridges": 43, "oxygens_on_one_Si": 11, "O_O_bonds": 0}, "structure_from_the_learned_potentials": {"cell_angstrom": [10.5, 10.5, 30.0], "elements": "O O O O O O Si Si O Si Si O Si Si O O O Si O O O O O Si O Si O O O O O O Si O O Si Si Si O Si O O O O Si O O O Si O O Si Si Si O Si O O O Si O Si O O O Si O O O Si O O O Hf O Hf O O Hf O O O O O Hf Hf O O O O O O Hf O Hf O O O O Hf O O O O O O Hf Hf Hf Hf O O Hf O O O Hf Hf O O O Hf O O O Hf Hf Hf O Hf O O O Hf Hf O O Hf O O O O O Hf O Tb O Rb Tb O O Rb Rb Tb Rb O O O Tb O", "tags": "0100101101011100000011111000011001011101100101010000111000100011111111112112211222121222121121121111222111121211222221222121222221211211121121111111111111111111", "positions_angstrom": [[6.141, 8.973, 7.725], [7.655, 2.442, 11.306], [9.391, 1.949, 9.485], [10.166, 5.298, 6.679], [1.02, 7.695, 10.238], [6.963, 2.756, 8.838], [8.099, 3.308, 9.871], [1.67, 3.882, 12.129], [1.742, 6.793, 5.907], [4.448, 10.279, 10.831], [8.683, 5.002, 7.285], [8.967, 0.275, 11.595], [6.497, 9.731, 14.168], [1.44, 7.468, 14.312], [5.403, 3.307, 6.88], [3.148, 7.397, 8.084], [1.824, 9.548, 8.408], [3.17, 6.574, 6.679], [3.683, 3.306, 8.858], [4.172, 9.455, 9.474], [5.742, 9.417, 11.316], [6.812, 8.258, 13.274], [9.605, 6.625, 11.763], [3.988, 2.879, 10.411], [1.281, 5.13, 11.111], [0.199, 6.823, 6.429], [8.494, 9.266, 7.001], [4.538, 7.1, 5.951], [6.724, 8.22, 5.43], [4.633, 1.38, 10.539], [0.44, 2.501, 15.097], [7.877, 6.436, 7.064], [0.592, 8.653, 8.995], [9.858, 4.627, 14.193], [10.077, 9.801, 9.479], [9.044, 0.43, 9.961], [0.657, 6.633, 11.44], [5.7, 7.966, 12.064], [7.638, 0.006, 9.239], [6.702, 5.572, 15.797], [2.281, 8.93, 14.26], [3.407, 5.007, 6.931], [8.854, 4.558, 8.859], [2.59, 2.875, 11.195], [5.357, 8.448, 6.368], [5.382, 6.451, 15.998], [4.016, 9.436, 6.71], [4.246, 7.806, 12.776], [8.147, 7.855, 6.219], [7.968, 3.675, 6.6], [6.979, 1.038, 6.892], [7.304, 10.127, 7.713], [3.624, 9.192, 13.373], [5.893, 5.229, 10.346], [8.793, 2.082, 13.672], [4.506, 4.257, 7.846], [0.11, 7.644, 7.831], [5.345, 5.358, 8.76], [6.872, 4.996, 14.297], [3.329, 9.028, 8.159], [9.567, 7.525, 5.451], [6.842, 2.643, 7.228], [4.875, 4.103, 11.019], [6.857, 0.549, 13.191], [4.833, 9.838, 14.263], [8.047, 1.352, 12.413], [5.887, 6.677, 11.115], [2.351, 4.21, 13.532], [7.354, 4.673, 10.606], [10.101, 3.07, 13.843], [1.517, 7.051, 12.762], [0.318, 2.987, 12.371], [10.329, 3.65, 24.568], [10.462, 9.31, 18.998], [8.562, 5.021, 19.092], [10.327, 10.341, 23.043], [5.077, 9.222, 22.756], [6.708, 5.325, 20.844], [5.046, 6.779, 20.466], [5.077, 6.5, 22.556], [5.078, 3.971, 22.746], [6.825, 3.651, 24.566], [4.968, 0.146, 18.884], [8.577, 9.226, 22.75], [5.111, 1.497, 20.349], [6.827, 5.089, 23.036], [10.33, 6.457, 24.508], [10.325, 1.207, 24.52], [6.8, 0.115, 20.867], [1.576, 9.221, 22.751], [7.118, 2.539, 19.997], [3.385, 5.352, 20.912], [1.576, 7.748, 24.14], [10.464, 5.259, 17.168], [6.603, 4.258, 18.985], [8.578, 3.976, 22.754], [8.708, 0.025, 18.83], [8.67, 7.703, 18.53], [6.866, 4.435, 16.979], [3.331, 9.405, 19.378], [5.085, 1.25, 22.559], [8.577, 6.503, 22.554], [3.324, 8.897, 24.57], [4.762, 8.068, 18.669], [4.936, 5.51, 18.869], [1.735, 5.515, 19.046], [8.586, 1.227, 20.464], [1.577, 2.502, 24.145], [0.037, 4.35, 19.087], [5.076, 7.75, 24.143], [10.402, 5.373, 20.874], [10.074, 2.606, 20.191], [10.329, 5.087, 23.037], [3.328, 6.454, 24.512], [1.582, 6.498, 22.554], [10.325, 8.898, 24.567], [3.327, 10.335, 23.042], [9.66, 7.068, 16.784], [6.826, 6.457, 24.511], [6.828, 8.899, 24.569], [8.578, 1.255, 22.559], [1.488, 1.554, 20.372], [1.579, 3.968, 22.75], [10.35, 7.479, 14.744], [3.328, 3.648, 24.567], [3.328, 5.087, 23.037], [8.576, 7.753, 24.138], [5.079, 2.503, 24.141], [3.33, 1.206, 24.511], [8.559, 6.644, 20.369], [1.573, 1.248, 22.562], [3.379, 7.962, 20.857], [10.31, 7.871, 20.479], [6.827, 10.341, 23.044], [3.297, 4.043, 19.139], [1.616, 0.136, 18.944], [1.833, 8.112, 18.833], [8.578, 2.503, 24.145], [3.348, 0.138, 20.95], [10.375, 0.112, 20.905], [6.832, 1.208, 24.519], [1.55, 2.966, 18.799], [5.014, 2.939, 18.851], [1.641, 6.846, 20.505], [3.284, 2.568, 20.611], [1.518, 4.375, 15.625], [6.846, 7.817, 20.44], [7.935, 1.846, 16.404], [6.793, 9.253, 18.826], [7.252, 9.807, 15.541], [7.993, 6.639, 15.841], [10.356, 10.339, 14.795], [4.981, 3.114, 13.735], [3.688, 6.584, 17.132], [0.959, 3.433, 8.575], [2.167, 6.577, 15.441], [10.463, 8.866, 17.077], [3.355, 10.153, 12.058], [8.562, 6.272, 13.59], [3.156, 4.455, 17.074]]}, "structure_after_r2SCAN": {"cell_angstrom": [10.5, 10.5, 30.0], "elements": "O O O O O O Si Si O Si Si O Si Si O O O Si O O O O O Si O Si O O O O O O Si O O Si Si Si O Si O O O O Si O O O Si O O Si Si Si O Si O O O Si O Si O O O Si O O O Si O O O Hf O Hf O O Hf O O O O O Hf Hf O O O O O O Hf O Hf O O O O Hf O O O O O O Hf Hf Hf Hf O O Hf O O O Hf Hf O O O Hf O O O Hf Hf Hf O Hf O O O Hf Hf O O Hf O O O O O Hf O Tb O Rb Tb O O Rb Rb Tb Rb O O O Tb O", "tags": "0100101101011100000011111000011001011101100101010000111000100011111111112112211222121222121121121111222111121211222221222121222221211211121121111111111111111111", "positions_angstrom": [[6.141, 8.973, 7.725], [7.594, 2.418, 11.248], [9.391, 1.949, 9.485], [10.166, 5.298, 6.679], [1.176, 7.701, 10.15], [6.963, 2.756, 8.838], [8.095, 3.311, 9.863], [1.688, 3.855, 12.022], [1.742, 6.793, 5.907], [4.506, 10.35, 10.762], [8.683, 5.002, 7.285], [8.925, 0.282, 11.599], [6.404, 9.761, 14.175], [1.332, 7.563, 14.029], [5.403, 3.307, 6.88], [3.148, 7.397, 8.084], [1.824, 9.548, 8.408], [3.17, 6.574, 6.679], [3.683, 3.306, 8.858], [4.172, 9.455, 9.474], [5.799, 9.498, 11.255], [6.776, 8.365, 13.237], [9.667, 6.574, 11.368], [4.03, 2.901, 10.407], [1.364, 5.054, 10.925], [0.199, 6.823, 6.429], [8.494, 9.266, 7.001], [4.538, 7.1, 5.951], [6.724, 8.22, 5.43], [4.73, 1.428, 10.446], [0.336, 2.666, 14.989], [7.877, 6.436, 7.064], [0.592, 8.653, 8.995], [9.759, 4.755, 13.886], [10.077, 9.801, 9.479], [9.038, 0.432, 9.964], [0.737, 6.558, 11.231], [5.715, 8.041, 11.993], [7.638, 0.006, 9.239], [6.61, 5.933, 15.372], [2.212, 8.992, 14.001], [3.407, 5.007, 6.931], [8.854, 4.558, 8.859], [2.639, 2.798, 11.188], [5.357, 8.448, 6.368], [5.349, 6.899, 15.565], [4.016, 9.436, 6.71], [4.225, 7.884, 12.609], [8.147, 7.855, 6.219], [7.968, 3.675, 6.6], [6.979, 1.038, 6.892], [7.304, 10.127, 7.713], [3.599, 9.256, 13.221], [5.908, 5.255, 10.35], [8.747, 2.192, 13.564], [4.506, 4.257, 7.846], [0.11, 7.644, 7.831], [5.345, 5.358, 8.76], [6.703, 5.302, 13.885], [3.329, 9.028, 8.159], [9.567, 7.525, 5.451], [6.842, 2.643, 7.228], [4.874, 4.15, 11.024], [6.856, 0.579, 13.256], [4.749, 9.871, 14.2], [7.986, 1.375, 12.388], [5.974, 6.742, 11.067], [2.318, 4.25, 13.425], [7.366, 4.683, 10.613], [10.049, 3.196, 13.692], [1.558, 6.966, 12.57], [0.322, 2.979, 12.256], [10.378, 4.128, 24.072], [10.533, 9.698, 18.434], [8.589, 5.442, 18.668], [10.376, 10.818, 22.547], [5.127, 9.7, 22.26], [6.747, 5.78, 20.372], [5.112, 7.251, 19.974], [5.126, 6.978, 22.06], [5.127, 4.448, 22.25], [6.875, 4.129, 24.07], [5.034, 0.553, 18.345], [8.626, 9.704, 22.254], [5.155, 1.844, 19.865], [6.876, 5.567, 22.54], [10.379, 6.934, 24.012], [10.374, 1.685, 24.024], [6.832, 0.612, 20.42], [1.626, 9.698, 22.255], [7.311, 2.91, 19.283], [3.393, 5.81, 20.426], [1.626, 8.226, 23.644], [10.373, 5.48, 16.758], [6.652, 4.676, 18.544], [8.627, 4.453, 22.258], [8.773, 0.368, 18.307], [8.676, 8.037, 17.975], [6.773, 4.786, 16.534], [3.396, 9.827, 18.853], [5.134, 1.727, 22.063], [8.626, 6.981, 22.058], [3.374, 9.374, 24.074], [4.783, 8.468, 18.132], [4.96, 5.927, 18.43], [1.774, 5.922, 18.508], [8.623, 1.569, 19.958], [1.626, 2.979, 23.649], [0.043, 4.737, 18.692], [5.126, 8.228, 23.647], [10.475, 5.825, 20.4], [10.134, 2.991, 19.722], [10.379, 5.565, 22.541], [3.377, 6.932, 24.016], [1.631, 6.976, 22.058], [10.375, 9.376, 24.071], [3.376, 10.813, 22.546], [9.659, 7.319, 16.329], [6.876, 6.935, 24.015], [6.877, 9.377, 24.073], [8.628, 1.733, 22.063], [1.511, 1.955, 19.859], [1.628, 4.446, 22.254], [10.226, 7.705, 14.266], [3.378, 4.126, 24.071], [3.378, 5.564, 22.541], [8.626, 8.231, 23.642], [5.128, 2.981, 23.645], [3.379, 1.684, 24.015], [8.571, 7.106, 19.873], [1.623, 1.726, 22.066], [3.431, 8.413, 20.347], [10.357, 8.29, 19.909], [6.877, 10.819, 22.548], [3.341, 4.44, 18.729], [1.665, 0.537, 18.416], [1.924, 8.502, 18.302], [8.627, 2.98, 23.649], [3.43, 0.566, 20.426], [10.439, 0.52, 20.398], [6.881, 1.686, 24.023], [1.577, 3.381, 18.248], [5.068, 3.363, 18.508], [1.705, 7.262, 19.994], [3.266, 2.976, 20.146], [1.526, 4.482, 15.54], [6.887, 8.272, 19.839], [8.018, 2.209, 16.233], [6.826, 9.569, 17.974], [7.004, 9.846, 15.64], [7.979, 6.878, 15.408], [10.501, 10.553, 14.281], [4.871, 3.336, 14.038], [3.639, 6.941, 16.764], [0.962, 3.288, 8.431], [1.928, 6.734, 15.26], [10.514, 9.127, 16.549], [3.384, 10.272, 11.955], [8.514, 6.365, 13.173], [3.358, 4.732, 16.648]]}, "notes_on_the_results": {"known_limit": "Where our DFT code holds a lanthanide's 4f shell in the core, it uses pslibrary's PAW files with an added f projector. That projector was set by agreement with VASP, so a repeat in VASP isn't wholly independent. "}, "run_times": ["melt and quench of 2 cells with the learned potential PET-MAD, 64 runs (160 atoms): 2,003 to 4,885 s each on 4 vCPUs (AMD EPYC, Intel Xeon).", "r²SCAN relaxation in our DFT code, 125 runs (160 atoms): 117 to 984 s each on 16 vCPUs (AMD EPYC, Intel Xeon).", "HSE06 single point in our DFT code, 4 runs (160 atoms): 508 to 634 s each on 16 vCPUs (AMD EPYC)."]}